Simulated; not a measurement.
{"subject": "A step of wet etching: the Si–C bond of Si(OH)₃–C≡CH, attacked in water by HF₂⁻, with 3 further water molecules", "context": "The cluster is a free molecule that stands for one site of a low-k film, as made or after a plasma, with no lattice to hold it. The etchant is met in buffered and dilute HF. Clusters and etchants are crossed systematically, so this needn't be a workable etch, and one step's rate isn't a film's etch rate.", "cluster_smiles": "C#[C:2][Si:1](O)(O)O", "etchant_smiles": "[F-:3].F", "numbered_atoms": "1 is the centre, 2 leaves it, and 3 or an atom like it attacks. Protons on N, O, S and halogens are free to move, so the names are of the starting forms.", "total_charge": -1, "method": {"search": "A learned potential (OrbMol-v2), with a correction for the solvent that we fitted to DFT, searched at random for the complexes, intermediates and saddles, with protons passing directly or by way of the other molecules. It kept only paths on which the named etchant breaks the named bond, though a water may bind the centre too, and which leave the cluster's other bonds whole. So an attack by another of the molecules, on another bond or on a capping group may be faster. Most of that search ran on a quicker network that we taught to copy the potential, which then refined the lowest. All structures are closed shells, so no path by way of radicals, or of the solid's own electrons and holes, was searched.", "structures_and_vibrations": "B3LYP-D4 in PySCF, in a C-PCM continuum of water with SMD's radii (but at least 2 Å for metals), then converged the lowest candidates, followed each saddle downhill to both its ends by relaxations in short steps, and gave the vibrations, by differences of its forces. Its basis is def2-SVP on H to F, and def2-TZVP on heavier atoms without the main groups' f functions, with diffuse functions on N, chalcogens and halogens. Every structure, vibration and energy here is from DFT or beyond. ", "energies": "Final energies are single points by PySCF, in the def2-TZVPD basis with density fitting, in SMD's continuum of water at 25 °C, with SMD18's radii for Br and I and at least 2 Å for each metal. Elements past Kr have def2's scalar-relativistic core potentials, and there is no other relativity, no spin–orbit coupling and no counterpoise correction. The second continuum is C-PCM, with 1.2 times the van der Waals radii (1.32 Å for H, and at least 2.4 Å for metals) and no surface tensions. The values in a vacuum are on the same structures. There most ions with two or more negative charges don't bind their last electrons, which only the basis holds in. CCSD(T) is a composite estimate of its basis limit in a vacuum, with ωB97M-V's solvation energy added: Hartree–Fock in quadruple zeta, MP2's correlation extrapolated from triple and quadruple zeta (both by PySCF), and Psi4's DLPNO-CCSD(T) less its local MP2 in triple zeta, with its normal cut-offs, but for a tight one on pairs and looser ones on triples. The bases are jun-cc-pV(n+d)Z for H, B to F and Al to Cl, cc-pwCVnZ for the d block, and aug-cc-pwCVnZ less its highest diffuse shell for the heavier p block, with core potentials from Cu on. The d block's outer cores and the heavier p block's d shells are correlated, and other cores are frozen. On 14 small reactions of ours, the local approximation was 0.014 eV (0.6% of their mean size) from canonical CCSD(T) on average, and at most 0.04 eV (3%), and bound every complex a little too weakly.", "charges_and_bond_orders": "Charges, Wiberg's bond orders (both in intrinsic atomic orbitals) and frontier levels are ωB97M-V's in SMD. Atoms are numbered by their lines in that point's own structure, and angles are in degrees.", "free_energies": "A free energy adds to each method's energy the zero-point and thermal terms of a rigid rotor and harmonic oscillator, with Grimme's free-rotor entropy for soft modes, at 1 mol/L. Each state is the lowest arrangement that was found for it, with no symmetry number or entropy of conformers, so values are for one bond. Changes of conformer and of hydrogen bonds, the moves of protons away from an intermediate's centre or within the reactants' and products' complexes, and a metal's uptake of water are all taken to be fast.", "barriers_and_rates": "The barrier is the largest rise in free energy along the path, from the separate reactants, their complex, or any intermediate that is reached before that rise's top. B3LYP-D4, with estimated thermal terms, judges which minima off the path are so reached. But where such a minimum seemed deep enough to raise the barrier, and its way in lay within about 30 kJ/mol of that top, ωB97M-V at 25 °C settles it for all methods. Every method's barrier is along the path that is lowest by ωB97M-V, which needn't be its own lowest. Rates are Eyring's, with no tunnelling or recrossing. The continuum is that of pure water at 25 °C at every temperature, which is a rough stand-in for a hot or concentrated bath, and its own entropy is counted in the energy. Bringing molecules together costs a gas's entropy here, so a barrier from the separate reactants probably grows too fast with temperature, by roughly 15 kJ/mol in 100 K, and these rates give no reliable activation energy."}, "known_errors": "These calculations missed their check against measurements, in every method. On 31 measured rates of molecules in water, ωB97M-V's barriers are 13 kJ/mol (17%) off on average, which is over a hundredfold in rate. It orders 49 of 53 clearly different pairs of molecules' rates rightly, but its differences are about as far off as the measured ones are large. Against 19 etch rates of Si, Ge and their compounds, each taken as one site's barrier, it's 27 kJ/mol (30%) off, and orders only 16 of 21 clear pairs rightly, so it doesn't predict selectivities. Its 22 activation energies are 30 kJ/mol (51%) too low on average. No molecule tested an oxidation, fluoride's attack on Si, or any bond of Si or Ge but Si–O, and nothing tested HfO₂, ZrO₂, a low-k film or any III–V compound but AlN. In our own tests, three new searches in place of the one, with an earlier and less thorough way of following them up, moved 102 barriers by 4 kJ/mol (6%) on average, 13 of them by over 10, and by at most 26. Converging and vibrating the structures again in a triple-zeta basis on every atom moved 21 smaller cases' barriers by 1.2 kJ/mol (1.4%) on average, and by at most 4. The forces leave out the grid's response. Adding it, on a finer grid, moved 34 structures' free energies by 0.3 kJ/mol on average (0.4% of a typical barrier), and by at most 3.", "separate_reactants": {"about": "The zero of every level is the cluster alone at 1 mol/L, and the etchant together with its waters at 1 mol/L, each in the continuum. The etchant's waters are arranged as in a further search, for forms with fewer hydrogen bonds, whose softer vibrations lower the free energy. ", "cluster": {"centre": "Si3", "centre's_charge": 1.88, "centre's_neighbours": [{"atoms": "Si3–C2", "group": "C(C), which leaves", "length_ang": 1.821, "bond_order": 0.73, "charge": -0.52}, {"atoms": "Si3–O4", "group": "OH", "length_ang": 1.633, "bond_order": 0.76, "charge": -0.91, "hydrogen_bonds_accepted": 0, "angle_from_the_leaving_atom": 111}, {"atoms": "Si3–O5", "group": "OH", "length_ang": 1.633, "bond_order": 0.76, "charge": -0.91, "hydrogen_bonds_accepted": 0, "angle_from_the_leaving_atom": 111}, {"atoms": "Si3–O6", "group": "OH", "length_ang": 1.633, "bond_order": 0.76, "charge": -0.91, "hydrogen_bonds_accepted": 0, "angle_from_the_leaving_atom": 111}], "highest_filled_eV": -10.763, "lowest_empty_eV": 0.729}, "etchant_with_its_waters": {"molecules": "HF₂⁻ + 3 H₂O", "highest_filled_eV": -11.33, "imaginary_modes_counted_as_real_per_cm": ["52i"]}}, "mechanism": "associative: the centre takes a new group, and the bond breaks afterwards", "lowest_path_found": [{"point": "the reactants' complex", "molecules": "SiC₂H₄O₃ + HF₂⁻ + 3 H₂O", "free_energy_at_25_C_kJ_per_mol": {"ωB97M-V": 14.2, "PBE0-D3(BJ)": 7.7, "r²SCAN-D4": 4.4, "LC-ωPBE-D3(BJ)": 19.0, "CCSD(T)": 19.6, "ωB97M-V in C-PCM": 6.5}, "energy_without_thermal_terms_by_ωB97M-V_kJ_per_mol": -63.6, "centre": "Si3", "centre's_charge": 1.81, "centre's_neighbours": [{"atoms": "Si3–C2", "group": "C(C), which leaves", "length_ang": 1.825, "bond_order": 0.76, "charge": -0.48}, {"atoms": "Si3–O4", "group": "OH", "length_ang": 1.637, "bond_order": 0.77, "charge": -0.94, "hydrogen_bonds_accepted": 0, "angle_from_the_leaving_atom": 107}, {"atoms": "Si3–O5", "group": "OH", "length_ang": 1.634, "bond_order": 0.78, "charge": -0.94, "hydrogen_bonds_accepted": 0, "angle_from_the_leaving_atom": 107}, {"atoms": "Si3–O6", "group": "OH", "length_ang": 1.635, "bond_order": 0.77, "charge": -0.94, "hydrogen_bonds_accepted": 0, "angle_from_the_leaving_atom": 106}]}, {"point": "saddle 1", "what": "Between the two ends of its descents, Si3–F8 forms.", "unstable_mode_per_cm": "164i", "that_mode_mostly_changes": ["Si3–F8"], "free_energy_at_25_C_kJ_per_mol": {"ωB97M-V": 56.4, "PBE0-D3(BJ)": 57.9, "r²SCAN-D4": 52.7, "LC-ωPBE-D3(BJ)": 61.6, "CCSD(T)": 64.2, "ωB97M-V in C-PCM": 48.3}, "energy_without_thermal_terms_by_ωB97M-V_kJ_per_mol": -20.9, "centre": "Si3", "centre's_charge": 1.8, "centre's_neighbours": [{"atoms": "Si3–C2", "group": "C(C), which leaves", "length_ang": 1.848, "bond_order": 0.73, "charge": -0.46}, {"atoms": "Si3–O4", "group": "OH", "length_ang": 1.662, "bond_order": 0.7, "charge": -0.88, "hydrogen_bonds_accepted": 1, "angle_from_the_leaving_atom": 100}, {"atoms": "Si3–O5", "group": "OH", "length_ang": 1.65, "bond_order": 0.74, "charge": -0.91, "hydrogen_bonds_accepted": 0, "angle_from_the_leaving_atom": 100}, {"atoms": "Si3–O6", "group": "OH", "length_ang": 1.649, "bond_order": 0.75, "charge": -0.91, "hydrogen_bonds_accepted": 0, "angle_from_the_leaving_atom": 101}, {"atoms": "Si3–F8", "group": "F", "length_ang": 2.31, "bond_order": 0.17, "charge": -0.72, "hydrogen_bonds_accepted": 1, "angle_from_the_leaving_atom": 179}]}, {"point": "intermediate 1", "what": "an adduct", "molecules": "SiC₂H₄O₃F⁻ + HF + 3 H₂O", "free_energy_at_25_C_kJ_per_mol": {"ωB97M-V": 33.4, "PBE0-D3(BJ)": 35.7, "r²SCAN-D4": 29.8, "LC-ωPBE-D3(BJ)": 39.4, "CCSD(T)": 36.0, "ωB97M-V in C-PCM": 25.6}, "energy_without_thermal_terms_by_ωB97M-V_kJ_per_mol": -48.2, "centre": "Si3", "centre's_charge": 1.82, "centre's_neighbours": [{"atoms": "Si3–C2", "group": "C(C), which leaves", "length_ang": 1.857, "bond_order": 0.71, "charge": -0.46}, {"atoms": "Si3–O4", "group": "OH", "length_ang": 1.685, "bond_order": 0.69, "charge": -0.88, "hydrogen_bonds_accepted": 1, "angle_from_the_leaving_atom": 120}, {"atoms": "Si3–O5", "group": "OH", "length_ang": 1.689, "bond_order": 0.68, "charge": -0.88, "hydrogen_bonds_accepted": 1, "angle_from_the_leaving_atom": 120}, {"atoms": "Si3–O6", "group": "OH", "length_ang": 1.764, "bond_order": 0.54, "charge": -0.85, "hydrogen_bonds_accepted": 1, "angle_from_the_leaving_atom": 90}, {"atoms": "Si3–F8", "group": "F", "length_ang": 1.749, "bond_order": 0.46, "charge": -0.66, "hydrogen_bonds_accepted": 0, "angle_from_the_leaving_atom": 89}]}, {"point": "saddle 2", "what": "Between the two ends of its descents, Si3–C2 breaks.", "unstable_mode_per_cm": "169i", "that_mode_mostly_changes": ["C2–Si3"], "free_energy_at_25_C_kJ_per_mol": {"ωB97M-V": 63.9, "PBE0-D3(BJ)": 66.5, "r²SCAN-D4": 58.1, "LC-ωPBE-D3(BJ)": 80.1, "CCSD(T)": 73.3, "ωB97M-V in C-PCM": 62.5}, "energy_without_thermal_terms_by_ωB97M-V_kJ_per_mol": -14.9, "centre": "Si3", "centre's_charge": 1.93, "centre's_neighbours": [{"atoms": "Si3–C2", "group": "C(C), which leaves", "length_ang": 2.647, "bond_order": 0.2, "charge": -0.56}, {"atoms": "Si3–O4", "group": "OH", "length_ang": 1.627, "bond_order": 0.78, "charge": -0.93, "hydrogen_bonds_accepted": 0, "angle_from_the_leaving_atom": 87}, {"atoms": "Si3–O5", "group": "OH", "length_ang": 1.656, "bond_order": 0.7, "charge": -0.89, "hydrogen_bonds_accepted": 1, "angle_from_the_leaving_atom": 80}, {"atoms": "Si3–O6", "group": "OH", "length_ang": 1.644, "bond_order": 0.74, "charge": -0.91, "hydrogen_bonds_accepted": 0, "angle_from_the_leaving_atom": 79}, {"atoms": "Si3–F7", "group": "F", "length_ang": 1.635, "bond_order": 0.57, "charge": -0.62, "hydrogen_bonds_accepted": 0, "angle_from_the_leaving_atom": 174}]}, {"point": "intermediate 2", "what": "an intermediate with the bond broken and a new group on the centre", "molecules": "SiH₃O₃F + C₂H⁻ + HF + 3 H₂O", "free_energy_at_25_C_kJ_per_mol": {"ωB97M-V": 39.2, "PBE0-D3(BJ)": 33.5, "r²SCAN-D4": 23.1, "LC-ωPBE-D3(BJ)": 51.5, "CCSD(T)": 48.3, "ωB97M-V in C-PCM": 35.2}, "energy_without_thermal_terms_by_ωB97M-V_kJ_per_mol": -29.8, "centre": "Si3", "centre's_charge": 1.98, "centre's_neighbours": [{"atoms": "Si3–C2", "group": "C(C), which leaves", "length_ang": 3.79, "bond_order": 0, "charge": -0.52}, {"atoms": "Si3–O4", "group": "OH", "length_ang": 1.632, "bond_order": 0.76, "charge": -0.95, "hydrogen_bonds_accepted": 0, "angle_from_the_leaving_atom": 136}, {"atoms": "Si3–O5", "group": "OH", "length_ang": 1.605, "bond_order": 0.84, "charge": -0.98, "hydrogen_bonds_accepted": 0, "angle_from_the_leaving_atom": 36}, {"atoms": "Si3–O6", "group": "OH", "length_ang": 1.63, "bond_order": 0.76, "charge": -0.95, "hydrogen_bonds_accepted": 0, "angle_from_the_leaving_atom": 78}, {"atoms": "Si3–F7", "group": "F", "length_ang": 1.618, "bond_order": 0.6, "charge": -0.6, "hydrogen_bonds_accepted": 0, "angle_from_the_leaving_atom": 116}]}, {"point": "saddle 3", "what": "Between the two ends of its descents, H17 moves from O9 to O11 and H22 moves from O11 to C2.", "unstable_mode_per_cm": "239i", "that_mode_mostly_changes": ["C2–H22", "O11–H22"], "free_energy_at_25_C_kJ_per_mol": {"ωB97M-V": 48.6, "PBE0-D3(BJ)": 38.9, "r²SCAN-D4": 26.5, "LC-ωPBE-D3(BJ)": 56.9, "CCSD(T)": 61.1, "ωB97M-V in C-PCM": 42.4}, "energy_without_thermal_terms_by_ωB97M-V_kJ_per_mol": -19.6, "centre": "Si3", "centre's_charge": 1.99, "centre's_neighbours": [{"atoms": "Si3–C2", "group": "C(C), which leaves", "length_ang": 3.733, "bond_order": 0, "charge": -0.47}, {"atoms": "Si3–O4", "group": "OH", "length_ang": 1.618, "bond_order": 0.79, "charge": -0.96, "hydrogen_bonds_accepted": 0, "angle_from_the_leaving_atom": 90}, {"atoms": "Si3–O5", "group": "OH", "length_ang": 1.63, "bond_order": 0.76, "charge": -0.93, "hydrogen_bonds_accepted": 0, "angle_from_the_leaving_atom": 53}, {"atoms": "Si3–O6", "group": "OH", "length_ang": 1.622, "bond_order": 0.79, "charge": -0.95, "hydrogen_bonds_accepted": 0, "angle_from_the_leaving_atom": 82}, {"atoms": "Si3–F7", "group": "F", "length_ang": 1.613, "bond_order": 0.61, "charge": -0.6, "hydrogen_bonds_accepted": 0, "angle_from_the_leaving_atom": 154}], "other_changing_bonds": [{"atoms": "C2–H22", "length_ang": 1.49, "bond_order": 0.38}, {"atoms": "O9–H17", "length_ang": 1.027, "bond_order": 0.65}, {"atoms": "O11–H17", "length_ang": 1.544, "bond_order": 0.19}, {"atoms": "O11–H22", "length_ang": 1.134, "bond_order": 0.49}]}, {"point": "the products' complex", "molecules": "SiH₃O₃F + C₂H₂ + F⁻ + 3 H₂O", "free_energy_at_25_C_kJ_per_mol": {"ωB97M-V": -52.3, "PBE0-D3(BJ)": -49.5, "r²SCAN-D4": -60.7, "LC-ωPBE-D3(BJ)": -44.5, "CCSD(T)": -48.1, "ωB97M-V in C-PCM": -58.1}, "energy_without_thermal_terms_by_ωB97M-V_kJ_per_mol": -128.3, "centre": "Si3", "centre's_charge": 1.98, "centre's_neighbours": [{"atoms": "Si3–C2", "group": "CH(C), which leaves", "length_ang": 4.019, "bond_order": 0, "charge": -0.24}, {"atoms": "Si3–O4", "group": "OH", "length_ang": 1.625, "bond_order": 0.77, "charge": -0.95, "hydrogen_bonds_accepted": 0}, {"atoms": "Si3–O5", "group": "OH", "length_ang": 1.625, "bond_order": 0.77, "charge": -0.95, "hydrogen_bonds_accepted": 0}, {"atoms": "Si3–O6", "group": "OH", "length_ang": 1.617, "bond_order": 0.8, "charge": -0.96, "hydrogen_bonds_accepted": 0}, {"atoms": "Si3–F8", "group": "F", "length_ang": 1.616, "bond_order": 0.61, "charge": -0.6, "hydrogen_bonds_accepted": 0}]}], "barrier": {"at_25_C_kJ_per_mol": {"ωB97M-V": 63.9, "PBE0-D3(BJ)": 66.5, "r²SCAN-D4": 58.1, "LC-ωPBE-D3(BJ)": 80.1, "CCSD(T)": 73.3, "ωB97M-V in C-PCM": 62.5}, "range_over_the_methods_kJ_per_mol": 22.0, "that_range_as_percent_of_ωB97M-V's_barrier": 34, "by_ωB97M-V_it_runs": "from the separate reactants to saddle 2", "its_parts_by_ωB97M-V_kJ_per_mol": {"energy_in_a_vacuum": -81.6, "the_continuum": 66.7, "zero_point_energy": 14.7, "thermal_enthalpy": -7.9, "minus_T_times_entropy": 72.0}, "the_same_rise_by_the_structures'_B3LYP-D4_kJ_per_mol": 97.6}, "rates": [{"celsius": 25, "barrier_by_ωB97M-V_kJ_per_mol": 63.9, "log10_of_the_rate_per_second_with_1_mol_per_L_of_etchant": {"ωB97M-V": 1.6, "PBE0-D3(BJ)": 1.1, "r²SCAN-D4": 2.6, "LC-ωPBE-D3(BJ)": -1.2, "CCSD(T)": 0.0, "ωB97M-V in C-PCM": 1.8}, "log10_of_the_dilute_rate_constant_from_the_separate_reactants_by_ωB97M-V_L_per_mol_s": 1.6}, {"celsius": 80, "barrier_by_ωB97M-V_kJ_per_mol": 76.7, "log10_of_the_rate_per_second_with_1_mol_per_L_of_etchant": {"ωB97M-V": 1.5, "PBE0-D3(BJ)": 1.1, "r²SCAN-D4": 2.4, "LC-ωPBE-D3(BJ)": -0.9, "CCSD(T)": 0.1, "ωB97M-V in C-PCM": 1.7}}], "another_path": {"mechanism": "associative: the centre takes a new group, and the bond breaks afterwards", "points": ["the reactants' complex", "saddle 1", "intermediate 1", {"point": "saddle 4", "what": "Between the two ends of its descents, Si3–C2 breaks, H16 moves from F8 to O11 and H22 moves from O11 to C2.", "unstable_mode_per_cm": "174i", "that_mode_mostly_changes": ["C2–Si3"], "free_energy_at_25_C_kJ_per_mol": {"ωB97M-V": 69.4, "PBE0-D3(BJ)": 71.7, "r²SCAN-D4": 61.6, "LC-ωPBE-D3(BJ)": 84.8, "CCSD(T)": 79.1, "ωB97M-V in C-PCM": 67.5}, "energy_without_thermal_terms_by_ωB97M-V_kJ_per_mol": -7.4, "centre": "Si3", "centre's_charge": 1.93, "centre's_neighbours": [{"atoms": "Si3–C2", "group": "C(C), which leaves", "length_ang": 2.61, "bond_order": 0.21, "charge": -0.56}, {"atoms": "Si3–O4", "group": "OH", "length_ang": 1.637, "bond_order": 0.74, "charge": -0.91, "hydrogen_bonds_accepted": 1, "angle_from_the_leaving_atom": 88}, {"atoms": "Si3–O5", "group": "OH", "length_ang": 1.647, "bond_order": 0.74, "charge": -0.92, "hydrogen_bonds_accepted": 0, "angle_from_the_leaving_atom": 81}, {"atoms": "Si3–O6", "group": "OH", "length_ang": 1.645, "bond_order": 0.74, "charge": -0.91, "hydrogen_bonds_accepted": 0, "angle_from_the_leaving_atom": 78}, {"atoms": "Si3–F7", "group": "F", "length_ang": 1.64, "bond_order": 0.56, "charge": -0.62, "hydrogen_bonds_accepted": 0, "angle_from_the_leaving_atom": 174}], "other_changing_bonds": [{"atoms": "F8–H16", "length_ang": 1.064, "bond_order": 0.49}, {"atoms": "O11–H16", "length_ang": 1.313, "bond_order": 0.34}]}, "the products' complex"], "barrier_at_25_C_kJ_per_mol": {"ωB97M-V": 69.4, "PBE0-D3(BJ)": 71.7, "r²SCAN-D4": 61.6, "LC-ωPBE-D3(BJ)": 84.8, "CCSD(T)": 79.1, "ωB97M-V in C-PCM": 67.5}}, "net_reaction": {"about": "That bond's reaction with the neutral reagent, between separate molecules in the continuum with no explicit water, each at 1 mol/L but for water, which is pure. Against eight measured equilibria, ωB97M-V's net reactions are 28 kJ/mol (109%) too favourable for the four in which HF replaces a borate's OH, and 6 (47%) off on average for the rest. Against the NBS tables (Wagman et al., J. Phys. Chem. Ref. Data 11, Suppl. 2, 1982), ωB97M-V in SMD hydrates a lone HF 14 kJ/mol (43%) too weakly, and a water 4 kJ/mol (16%) too strongly, which by itself makes the side with HF too high.", "smiles": "C#C[Si](O)(O)O + F >> C#C + O[Si](O)(O)F", "free_energy_at_25_C_kJ_per_mol": {"ωB97M-V": -103.0, "PBE0-D3(BJ)": -93.7, "r²SCAN-D4": -102.7, "LC-ωPBE-D3(BJ)": -99.8, "CCSD(T)": -102.0, "ωB97M-V in C-PCM": -104.7}, "energy_without_thermal_terms_by_ωB97M-V_kJ_per_mol": -102.6}, "starts_in_the_search": 7566, "doubts": ["Some of these results are doubtful; see the notes after them."], "series": ["Si(OH)₃ bound to an organic group, in which what changes is the group that leaves", "Si(OH)₃–C≡CH with each etchant"], "structures_ang": {"the separate cluster": ["C 1.731 1.353 0.964", "C 0.851 0.666 0.475", "Si -0.462 -0.362 -0.255", "O -1.790 0.532 -0.579", "O 0.041 -1.044 -1.651", "O -0.898 -1.560 0.766", "H 2.510 1.961 1.398", "H -1.710 1.332 -1.121", "H 0.880 -1.531 -1.673", "H -1.154 -1.346 1.676"], "the reactants' complex": ["C -4.562 1.311 0.681", "C -3.406 0.976 0.492", "Si -1.672 0.480 0.211", "O -1.529 0.102 -1.376", "O -0.729 1.753 0.612", "O -1.418 -0.816 1.176", "F 1.533 -2.600 -1.069", "F 0.890 -2.040 1.074", "O 2.646 -0.145 1.740", "O 1.019 -0.239 -2.243", "O 1.793 1.573 -0.248", "H -5.586 1.607 0.848", "H -0.622 -0.019 -1.759", "H 0.223 1.744 0.304", "H -0.544 -1.288 1.140", "H 1.236 -2.360 -0.080", "H 1.996 -0.869 1.569", "H 2.404 0.211 2.608", "H 1.269 -1.139 -1.930", "H 1.237 -0.209 -3.187", "H 1.653 0.977 -1.017", "H 2.171 0.990 0.455"], "saddle 1": ["C -2.864 -2.526 -0.087", "C -1.718 -2.166 0.122", "Si 0.016 -1.608 0.435", "O -0.272 -0.319 1.444", "O 0.495 -1.249 -1.102", "O 0.665 -2.952 1.136", "F -3.428 1.231 -1.091", "F 2.166 -0.879 0.859", "O 2.804 1.446 -0.029", "O 0.655 2.461 -1.352", "O -1.465 1.838 0.198", "H -3.877 -2.845 -0.271", "H 0.568 0.062 1.756", "H 1.415 -0.940 -1.134", "H 1.596 -2.799 1.371", "H -0.711 2.089 -0.403", "H 2.578 0.546 0.352", "H 3.033 1.999 0.732", "H 1.447 2.086 -0.881", "H 0.620 1.991 -2.199", "H -2.599 1.469 -0.559", "H -1.121 1.064 0.703"], "intermediate 1": ["C -0.716 0.746 -3.824", "C -0.143 0.603 -2.756", "Si 0.743 0.383 -1.139", "O 1.724 -0.965 -0.893", "O 0.599 1.566 0.057", "O -0.646 -0.491 -0.492", "F -2.903 0.303 -0.673", "F 2.112 1.246 -1.801", "O 1.664 -2.497 1.442", "O -0.558 1.454 2.511", "O -0.716 -1.241 2.232", "H -1.223 0.872 -4.767", "H 2.645 -0.817 -1.154", "H -0.172 1.546 1.603", "H -1.926 -0.024 -0.609", "H 0.842 -2.143 1.840", "H -0.577 -0.829 0.428", "H 1.726 -2.000 0.597", "H -1.415 1.904 2.470", "H -0.744 -0.278 2.467", "H -1.585 -1.601 2.464", "H 1.269 2.263 -0.005"], "saddle 2": ["C 1.748 -0.843 -1.980", "C 1.265 -0.556 -0.878", "Si 1.266 0.808 1.390", "O 0.115 1.745 0.725", "O 0.825 -0.684 1.956", "O 2.821 1.006 0.892", "F 1.379 1.549 2.843", "F -2.729 0.354 -1.882", "O -0.321 1.751 -1.974", "O -1.958 -0.933 2.123", "O -1.564 -1.256 -0.552", "H 2.172 -1.108 -2.937", "H -0.060 1.721 -0.249", "H 0.855 -1.331 1.229", "H 2.984 0.587 0.030", "H -2.241 -0.353 -1.286", "H -1.218 1.367 -2.058", "H 0.276 0.977 -2.054", "H -2.243 -1.734 2.589", "H -0.992 -0.869 2.289", "H -1.781 -1.160 0.413", "H -0.597 -1.036 -0.627"], "intermediate 2": ["C -0.017 -2.996 1.298", "C -0.141 -1.776 1.441", "Si 1.543 1.588 0.980", "O 1.130 3.035 0.348", "O 0.293 0.852 1.667", "O 2.375 0.649 -0.060", "F 2.637 2.002 2.098", "F -0.708 2.744 -1.563", "O -1.300 0.459 -1.720", "O -2.561 -0.384 0.490", "O 0.832 -1.183 -1.313", "H 0.090 -4.064 1.190", "H 0.444 3.012 -0.361", "H 0.119 -0.197 1.588", "H 1.880 -0.036 -0.575", "H -0.974 1.697 -1.627", "H -0.496 -0.121 -1.684", "H -1.837 0.184 -0.924", "H -1.795 -0.870 0.887", "H -3.223 -1.069 0.309", "H 1.173 -1.833 -1.947", "H 0.536 -1.694 -0.521"], "saddle 3": ["C -0.350 -2.424 1.702", "C 0.078 -2.035 0.613", "Si 1.653 1.314 1.104", "O 0.199 2.018 1.005", "O 1.615 0.074 2.162", "O 2.306 0.965 -0.338", "F 2.691 2.346 1.782", "F -0.700 2.733 -1.271", "O -1.269 0.532 -1.931", "O -2.534 -0.486 0.162", "O 0.861 -0.849 -1.586", "H -0.720 -2.783 2.650", "H -0.131 2.357 0.119", "H 1.047 -0.691 1.911", "H 1.839 0.275 -0.898", "H -1.008 1.578 -1.646", "H -0.406 -0.024 -1.899", "H -1.828 0.159 -1.182", "H -1.823 -1.066 0.517", "H -3.262 -1.088 -0.057", "H 1.200 -1.469 -2.249", "H 0.543 -1.436 -0.670"], "the products' complex": ["C 2.224 -0.925 -2.264", "C 2.121 -0.512 -1.128", "Si -0.083 -0.120 2.209", "O 0.227 -1.672 1.843", "O 1.122 0.852 1.714", "O -1.548 0.391 1.751", "F -2.201 -0.206 -0.601", "F -0.069 -0.067 3.824", "O -0.954 -2.471 -0.424", "O 0.534 2.834 0.059", "O -0.501 1.267 -1.899", "H 2.322 -1.296 -3.271", "H -1.598 -3.179 -0.271", "H 0.895 1.642 1.142", "H -1.856 0.179 0.805", "H -0.178 -2.041 1.007", "H -1.498 -1.646 -0.570", "H 2.009 -0.135 -0.122", "H -0.164 3.424 0.383", "H 0.116 2.318 -0.683", "H 0.250 0.675 -2.073", "H -1.170 0.691 -1.432"], "saddle 4": ["C 1.939 -2.072 -0.676", "C 1.088 -1.396 -0.087", "Si 0.638 0.166 1.955", "O 0.113 1.299 0.897", "O -0.402 -1.055 2.330", "O 2.260 -0.078 2.076", "F 0.437 1.018 3.341", "F -0.836 0.159 -3.142", "O 0.944 1.613 -1.640", "O -2.581 1.049 0.308", "O -1.514 -0.964 -1.161", "H 2.677 -2.665 -1.196", "H 0.437 1.316 -0.044", "H -0.416 -1.732 1.634", "H 2.591 -0.641 1.354", "H -1.168 -0.356 -2.272", "H 0.840 2.554 -1.850", "H 0.343 1.146 -2.261", "H -1.677 1.268 0.633", "H -3.075 0.779 1.097", "H -1.998 -0.292 -0.609", "H -0.641 -1.114 -0.688"]}, "notes_on_the_results": {"doubts": ["The structures' own method gives a barrier 34 kJ/mol higher, so ωB97M-V's own saddle may lie elsewhere."]}, "run_times": ["search by a learned potential (OrbMol-v2) plus a model of solvation, 2 runs (12 to 22 atoms): 333 to 1,111 s each on 16 vCPUs (AMD EPYC).", "convergence of saddles, with the descents to their ends, by B3LYP-D4 in C-PCM water, in PySCF, 4 runs (22 atoms): 432 to 796 s each on 8 vCPUs (AMD EPYC).", "relaxation of the lowest candidates by B3LYP-D4 in C-PCM water, in PySCF, 4 runs (22 atoms): 234 to 537 s each on 8 vCPUs (AMD EPYC).", "vibrations by B3LYP-D4 in C-PCM water, in PySCF, 8 runs (22 atoms): 426 to 567 s each on 16 vCPUs (AMD EPYC, Intel Xeon).", "def2-TZVPD single points in PySCF, in four functionals in SMD water, and in ωB97M-V also in C-PCM and a vacuum, 15 runs (2 to 22 atoms): 11 to 847 s each on 4 vCPUs (AMD EPYC, Intel Xeon).", "search by a learned potential (OrbMol-v2) plus a model of solvation, 4 runs (2 to 10 atoms): 11 to 142 s each on 4 vCPUs (AMD EPYC).", "relaxation of the lowest candidates by B3LYP-D4 in C-PCM water, in PySCF, 5 runs (2 to 12 atoms): 12 to 105 s each on 4 vCPUs (AMD EPYC).", "vibrations by B3LYP-D4 in C-PCM water, in PySCF, 5 runs (2 to 12 atoms): 7 to 189 s each on 4 vCPUs (AMD EPYC, Intel Xeon)."]}